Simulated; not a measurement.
{"formula": "Li2GaBO4", "space_group": "I-4", "property": "Bader charges", "method": {"name": "r²SCAN, with Bader's analysis of the density", "program": "our DFT code", "known_error": "In our tests on over 100 crystals, our DFT code's and VASP's mean charges of an element differed by 0.01 e in the median, and by about 0.3 e at most, in perchlorates, where our DFT code's match a calculation with all the electrons."}, "notes": ["A Bader charge is not an oxidation state: in a salt it's usually smaller, and in an alloy it also counts how the atoms share the space.", "Our own script averages the atoms' charges, and gives any maximum of the density on a bond between two like atoms of a non-metal or metalloid to those atoms.", "The remaining notes are on the crystal's structure and ground state.", "The gap in r²SCAN is typically 20 to 30% too narrow, by our tests."], "values": {"mean_charges_e": {"Li": 0.89, "Ga": 1.9, "B": 2.42, "O": -1.53}, "mean_basin_volumes_Å3": {"Li": 3.0, "Ga": 8.6, "B": 1.2, "O": 13.8}}, "structure": {"cell": {"a": 4.344, "c": 7.531}, "sites": [["Li", "2a", 0, 0, 0], ["Li", "2c", 0, 0.5, 0.25], ["Ga", "2b", 0, 0, 0.5], ["B", "2d", 0, 0.5, 0.75], ["O", "8g", 0.1929, 0.2912, 0.6391]], "relaxed_in": "r²SCAN", "starting_structure": "a calculated one from the Alexandria database"}, "ground_state": {"method": "r²SCAN", "program": "our DFT code", "energy_above_hull_meV_per_atom": 31, "magnetic_order": "none"}, "run_times": {"this_property": ["Our DFT code, r²SCAN single point with Bader charges (8 atoms, 576 k-points): 33 s on 4 vCPUs (Intel Xeon)."]}}